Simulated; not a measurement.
{"formula": "Cu2RuO5", "space_group": "P4mm", "property": "phonon spectrum", "method": {"name": "harmonic phonons by finite displacements in r²SCAN+rVV10", "program": "Our DFT code for the forces and phonopy 4.13 for the interpolation, with our own scripts for the force constants and sums", "known_error": "In our tests of r²SCAN, 11 of 136 crystals with a measured structure had an imaginary mode, and in 7 crystals whose lowest mode was at 20i to 73i cm⁻¹, VASP's lay within 9 cm⁻¹ of it."}, "notes": ["The force constants are from frozen waves at 7 distinct wavevectors, on a superlattice that is at least 14 Å across.", "The LO–TO splitting is from Born charges and ε∞ found by perturbation theory in our DFT code with PBEsol+U, on the crystal as relaxed in PBEsol+U, with a U of 7 eV on Cu, so the longitudinal modes and the highest frequency are less sure than the rest.", "The optical frequencies at Γ are without the shift of the longitudinal modes.", "The zone's boundary is listed only where a wave doubles the cell.", "The dispersion's lines are in the reciprocal axes of the conventional cell, and run from Γ up to the wave that doubles the primitive cell. A point with * is interpolated, which is least sure for the lowest branches, and can make a real mode imaginary. At ζ = 0 the longitudinal modes have their shift for that direction.", "A negative frequency is an imaginary one.", "The remaining notes are on the crystal's structure and ground state.", "r²SCAN binds monovalent Cu in oxides too weakly against divalent Cu and the metal, by about 0.1 eV for each Cu atom in our test against measurement. So it makes Cu₂O unstable against CuO and Cu, though the real one is stable.", "Without a U, the gap in r²SCAN+rVV10 of a compound with moments on an open d shell can be several times too narrow.", "r²SCAN+rVV10 can choose the wrong magnetic order, or give one to a crystal that really has none."], "caution": "Some of these results are doubtful; see the notes after them.", "structure": {"cell": {"a": 5.375, "c": 4.867}, "sites": [["Cu", "2c", 0.5, 0, 0], ["Ru", "1a", 0, 0, 0.1896], ["O", "1a", 0, 0, 0.5296], ["O", "4d", 0.2285, 0.2285, 0.0364]], "relaxed_in": "r²SCAN+rVV10", "starting_structure": "a calculated one from the Alexandria database"}, "values": {"has_imaginary_modes": true, "most_imaginary_frequency_cm-1": -19, "most_imaginary_at": "R", "highest_frequency_cm-1": 1029, "optical_frequencies_at_gamma_cm-1": [112, 112, 148, 166, 196, 243, 243, 278, 278, 345, 345, 355, 442, 561, 618, 618, 643, 666, 666, 707, 1003], "highest_longitudinal_frequency_at_gamma_cm-1": 1024, "frequencies_at_zone_boundary_cm-1": {"R": [-19, 57, 63, 129, 148, 156, 166, 179, 216, 256, 289, 290, 322, 334, 339, 497, 566, 587, 631, 644, 664, 688, 704, 1014], "Z": [6, 6, 50, 69, 69, 149, 171, 194, 243, 243, 290, 290, 344, 344, 351, 442, 563, 618, 618, 643, 665, 665, 712, 1029], "X": [24, 53, 77, 150, 151, 154, 170, 184, 217, 257, 275, 291, 308, 340, 349, 497, 566, 585, 631, 644, 667, 696, 702, 1001], "M": [30, 63, 63, 96, 170, 170, 176, 229, 229, 232, 285, 309, 309, 311, 367, 549, 584, 584, 615, 657, 667, 667, 698, 1000], "A": [34, 34, 73, 95, 165, 165, 176, 222, 222, 232, 283, 305, 323, 323, 353, 549, 584, 584, 614, 657, 664, 664, 699, 1010]}, "dispersion_cm-1": {"(ζ, 0, 0)": {"ζ = 0": [0, 0, 0, 112, 112, 148, 166, 196, 243, 243, 278, 278, 345, 355, 357, 442, 561, 618, 643, 653, 666, 700, 707, 1003], "ζ = 1/8*": [7, 27, 52, 108, 114, 152, 167, 195, 239, 245, 277, 279, 344, 347, 358, 448, 563, 613, 640, 657, 663, 699, 706, 1003], "ζ = 1/4*": [15, 51, 72, 120, 122, 158, 170, 188, 229, 248, 276, 284, 333, 342, 357, 465, 569, 600, 636, 656, 662, 697, 705, 1002], "ζ = 3/8*": [21, 61, 70, 132, 149, 165, 172, 176, 220, 253, 275, 290, 316, 340, 352, 486, 572, 586, 633, 648, 665, 696, 703, 1001], "ζ = 1/2": [24, 53, 77, 150, 151, 154, 170, 184, 217, 257, 275, 291, 308, 340, 349, 497, 566, 585, 631, 644, 667, 696, 702, 1001]}, "(ζ, ζ, 0)": {"ζ = 0": [0, 0, 0, 112, 112, 148, 166, 196, 243, 243, 278, 278, 345, 355, 357, 442, 561, 618, 643, 653, 666, 700, 707, 1003], "ζ = 1/8*": [11, 47, 64, 104, 119, 155, 167, 194, 231, 249, 276, 282, 336, 346, 362, 455, 567, 616, 645, 645, 666, 693, 706, 1002], "ζ = 1/4*": [22, 73, 79, 104, 156, 161, 169, 194, 208, 262, 273, 292, 320, 332, 364, 486, 582, 610, 621, 647, 669, 682, 703, 1001], "ζ = 3/8*": [29, 67, 69, 106, 163, 169, 176, 208, 215, 258, 277, 304, 310, 318, 366, 524, 591, 598, 607, 651, 670, 672, 700, 1000], "ζ = 1/2": [30, 63, 63, 96, 170, 170, 176, 229, 229, 232, 285, 309, 309, 311, 367, 549, 584, 584, 615, 657, 667, 667, 698, 1000]}, "(0, 0, ζ)": {"ζ = 0": [0, 0, 0, 112, 112, 148, 171, 196, 243, 243, 278, 278, 345, 345, 361, 442, 561, 618, 618, 643, 666, 666, 712, 1024], "ζ = 1/8*": [-10, -10, 11, 107, 107, 148, 172, 196, 244, 244, 280, 280, 344, 344, 360, 443, 562, 619, 619, 644, 666, 666, 712, 1025], "ζ = 1/4*": [-14, -14, 27, 92, 92, 148, 173, 195, 243, 243, 284, 284, 344, 344, 356, 443, 563, 619, 619, 644, 666, 666, 712, 1027], "ζ = 3/8*": [-8, -8, 43, 76, 76, 149, 172, 194, 243, 243, 289, 289, 344, 344, 353, 443, 563, 619, 619, 644, 665, 665, 712, 1029], "ζ = 1/2": [6, 6, 50, 69, 69, 149, 171, 194, 243, 243, 290, 290, 344, 344, 351, 442, 563, 618, 618, 643, 665, 665, 712, 1029]}}, "density_of_states": {"bin_width_cm-1": 100, "percent_of_modes": [14, 19, 15, 14, 3, 8, 19, 4, 0, 0, 4], "percent_imaginary": 0.1}, "mean_frequency_cm-1": null, "zero_point_energy_meV_per_atom": null, "vibrational_entropy_J_per_K_mol_atoms": null, "isochoric_heat_capacity_J_per_K_mol_atoms": null}, "ground_state": {"method": "r²SCAN+rVV10", "program": "our DFT code", "energy_above_hull_meV_per_atom": 179, "magnetic_order": "antiferromagnetic"}, "notes_on_the_results": {"notes": ["There are imaginary modes at 1 of the 7 wavevectors that were calculated. The lowest calculated mode is 19i cm⁻¹ at R. It has 49% of its kinetic energy on O, 37% on Cu and 14% on Ru. O moves furthest. So the crystal would probably distort at 0 K, unless zero-point motion prevents it. Heat can make such a structure stable, which harmonic phonons can't show.", "The sums over the modes don't count as values, since they need every mode to be real. With every imaginary mode, which is 0.1% of all, taken as a real one of the same size, the sums over the zone give a mean frequency of 374 cm⁻¹, a zero-point energy of 69.5 meV per atom, and at 298 K an entropy of 22.2 and a heat capacity of 18.5 J/(K·mol of atoms). The lowest gap in the spectrum runs from 367 to 442 cm⁻¹.", "The forces are those of its calculated antiferromagnetic order at 0 K.", "The remaining notes are on the crystal's structure and ground state.", "The crystal's relaxation began in space group Cm with 8 atoms in the primitive cell, and ended within 0.03 Å of the higher symmetry of space group P4mm."]}, "run_times": {"this_property": ["Our DFT code, r²SCAN+rVV10 single point, 54 runs (spin-polarised): from 17 s (8 atoms, 432 k-points) to 4.0 min (32 atoms, 108 k-points) on 16 vCPUs, summing to 73 min.", "Our DFT code, PBEsol+U single point, 4 runs (8 atoms, spin-polarised): from 11 s (36 k-points, light settings) to 21 s (72 k-points) on 4 vCPUs (AMD EPYC), summing to 63 s.", "Our DFT code, PBEsol+U single point (8 atoms, 256 k-points, spin-polarised): 18 s on 16 vCPUs (AMD EPYC).", "Our DFT code, PBEsol+U search for the lowest filling of the orbitals, 2 runs (8 atoms, 16 k-points, spin-polarised, light settings): 8 to 11 s each on 4 vCPUs (AMD EPYC).", "Our DFT code, PBEsol+U relaxation, 3 runs (8 atoms, spin-polarised): from 16 s (108 k-points, 2 steps) to 27 s (128 k-points, 9 steps) on 16 vCPUs (AMD EPYC), summing to 64 s.", "Our DFT code, PBEsol+U single point with band energies, 2 runs (8 atoms, 250 k-points, spin-polarised): 23 s (bands at 24 k-points) and 69 s (bands at 393 k-points) on 16 vCPUs (AMD EPYC).", "Our DFT code, PBEsol+U DFPT permittivity and Born charges with their ground state (8 atoms, 250 k-points, 360-point k-mesh for the field's response in a reduced basis, 896-point k-mesh for the sum of the electric susceptibility, spin-polarised): 3.4 min on 16 vCPUs (AMD EPYC).", "phonopy, phonon spectrum and thermal properties from given force constants (8 atoms): 2 s on 4 vCPUs (AMD EPYC).", "phonopy, phonon density of states from given force constants (8 atoms): 2 s on 4 vCPUs (AMD EPYC).", "phonopy, phonon dispersion from given force constants (8 atoms): 2 s on 4 vCPUs (AMD EPYC).", "Together these used 21 vCPU-hours."]}}